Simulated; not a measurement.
{"formula": "Rb2BaHg2Se4", "space_group": "C2/m", "property": "band gap", "method": {"name": "HSE06, without phonons or spin–orbit coupling, but for the values that name the coupling", "program": "dft", "known_error": "In our tests on 150 semiconductors to which it gave 1 to 4 eV, HSE06 missed the measured gap by 0.3 eV on average, and was up to about 1 eV too narrow in ionic ones."}, "notes": ["The change that spin–orbit coupling makes to the gap is from HSE06 made self-consistent with it.", "In our tests on 16 gaps under 4 eV, HSE06 with the coupling was 0.2 eV narrower than measured on average, and it can be 1 eV narrower in an ionic crystal.", "Coordinates of k are in the reciprocal axes of the conventional cell."], "values": {"band_gap_eV": 1.68, "gap_type": "direct", "valence_top_at": "Γ", "conduction_bottom_at": "Γ", "least_direct_gap_eV": 1.68, "band_gap_with_spin_orbit_eV": 1.58, "least_direct_gap_with_spin_orbit_eV": 1.58}, "structure": {"cell": {"a": 17.005, "b": 4.46, "c": 8.26, "beta": 110.19}, "sites": [["Rb", "4i", 0.1278, 0, 0.5555], ["Ba", "2a", 0, 0, 0], ["Hg", "4i", 0.3329, 0, 0.0162], ["Se", "4i", 0.2109, 0, 0.189], ["Se", "4i", 0.4767, 0, 0.2623]], "relaxed_in": "r²SCAN+rVV10", "starting_structure": "a calculated one from the Alexandria database"}, "ground_state": {"method": "r²SCAN+rVV10", "program": "dft", "energy_above_hull_meV_per_atom": 15, "band_gap_eV": 1.13, "band_gap_with_spin_orbit_eV": 1.06, "magnetic_order": "none"}, "notes_on_the_results": {"notes": ["The valence bands are as high at a point near k = (0.83, 0.13, 0), to within 0.01 eV."]}, "run_times": {"this_property": ["HSE06 single point with band energies, 2 runs (9 atoms): 16 s (15 k-points, bands at 1 k-point) and 35 s (72 k-points, bands at 4 k-points) on 16 vCPUs (Intel Xeon).", "HSE06+SOC single point with band energies (9 atoms, 15 k-points, bands at 1 k-point): 98 s on 16 vCPUs (Intel Xeon).", "Together these used 40 vCPU-minutes."]}}